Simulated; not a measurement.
{"formula": "HgI2", "space_group": "P4_2/nmc", "property": "spin–orbit splittings at the band edges", "method": {"name": "r²SCAN with spin–orbit coupling", "program": "dft", "known_error": "In our tests on 11 semiconductors with no atom heavier than tellurium, r²SCAN's split-off energies were typically 5% under the measured ones (in Carrier and Wei, arXiv:cond-mat/0403409), while its gaps are usually too narrow, and its spin splittings have had only one test against measurement (Sakano et al., arXiv:1205.3005)."}, "notes": ["The bands, and so the gap, were made self-consistent with spin–orbit coupling, with no atom moved.", "The crystal has an inversion, which with time reversal keeps every level twofold, so no band's spins are split.", "The remaining notes are on the crystal's structure and ground state.", "The gap of a halide in r²SCAN+rVV10 is typically 25 to 35% too narrow, by our tests.", "With spin–orbit coupling a gap in r²SCAN+rVV10 is usually too narrow, so it needn't be nearer the real one than the gap without."], "caution": "Some of these results are doubtful; see the notes after them.", "structure": {"origin_choice": 2, "cell": {"a": 4.4, "c": 12.468}, "sites": [["Hg", "2a", 0.75, 0.25, 0.75], ["I", "4d", 0.25, 0.25, 0.1085]], "relaxed_in": "r²SCAN+rVV10", "starting_structure": "a measured one from the Crystallography Open Database"}, "values": {"r²SCAN_gap_without_the_coupling_eV": 1.49, "r²SCAN_gap_with_the_coupling_eV": 1.2, "valence_top_at": "Γ", "conduction_bottom_at": "Γ", "valence_spin_splitting_meV": 0, "valence_spin_splitting_coefficient_α_eV_Å": 0, "conduction_spin_splitting_meV": 0, "conduction_spin_splitting_coefficient_α_eV_Å": 0}, "measured": ["The measured band gap is 2.13 eV, at an unstated temperature, taken here to be of the form with space group P4_2/nmc (quoted by An et al., Sensors, 2021).", "A measured gap includes the effects of vibrations and of spin–orbit coupling, which usually narrow it, and an optical one is lower again by the exciton's binding. Where the gap is indirect, a value that isn't said to be direct or indirect may be the lowest direct gap.", "Measured: band gap 2.13 eV (tetragonal, 300 K, direct).", "Measured: band gap 2.15 eV (298 K, direct)."], "ground_state": {"method": "r²SCAN+rVV10", "program": "dft", "energy_above_hull_meV_per_atom": 0, "magnetic_order": "none"}, "notes_on_the_results": {"notes": ["Without the coupling, the valence edge at Γ has three levels within 409 meV. With it, the second pair of levels there lies 224 meV lower than the first, and the third 705 meV lower. The closest fit to one threefold level has a split-off energy of 467 meV. That doesn't count as a value, since levels so far apart may be unrelated, and fit by chance.", "Without the coupling, the conduction edge isn't a threefold level that lies clear of the other bands, so it gets no split-off energy."]}, "run_times": {"this_property": ["r²SCAN single point, 2 runs (6 atoms): 4 s (36 k-points) and 6 s (144 k-points) on 4 vCPUs (AMD EPYC).", "r²SCAN single point with band energies, 2 runs (6 atoms, 36 k-points): 4 s (bands at 3 k-points) and 9 s (bands at 40 k-points) on 4 vCPUs (AMD EPYC).", "r²SCAN+SOC single point with band energies (6 atoms, 36 k-points, with a search for the band edges): 1.8 min on 16 vCPUs (AMD EPYC).", "Together these used 30 vCPU-minutes."]}}